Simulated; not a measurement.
{"formula": "SrRhF5", "space_group": "P2_1/c", "property": "relaxed structure and formation energy", "method": {"name": "r²SCAN", "program": "dft", "known_error": "On oxides and halides in our tests, it missed measured formation enthalpies by 0.07 eV per atom and volumes by 1% on average. Its competing phases and elements may have used any of our builds. Put on one zero, their energies agreed within 0.13 meV per atom in nine of ten, but about one magnetic run in fifty ended in another state."}, "notes": ["A learned potential took the relaxation's first steps, and DFT finished it. No distortion of lower symmetry was looked for, except any that an order of spins or orbitals brings, so the crystal may be unstable against one.", "The hull is built from a list of measured and predicted phases of these elements, in the same method. Most of those were relaxed by a learned potential and then loosely by DFT, which in a few left the potential's cell as it was.", "In our tests the cohesive energies of 22 transition metals missed by 0.4 eV per atom on average, and a compound carries its elements' errors in proportion.", "A label such as Sr1 counts that element's sites, in the structure's order.", "The formation energy is relative to fcc Sr (ferromagnetic in r²SCAN, unlike the real metal; the moments lower that metal by about 8 meV per Sr atom), fcc Rh and F₂ molecules.", "Our list of phases has no other structure of this formula, so none was compared.", "In our tests on compounds of Rh, Ir, Pd, Pt or Au with oxygen or a halogen, the gap in r²SCAN was typically 30 to 50% narrower than HSE06's, which may itself be too wide."], "structure": {"cell": {"a": 7.119, "b": 7.275, "c": 14.699, "beta": 95.84}, "sites": [["Sr", "4e", -0.0011, 0.1593, 0.1378], ["Sr", "4e", 0.3214, 0.164, 0.414], ["Rh", "4e", 0.1838, 0.6857, 0.1294], ["Rh", "4e", 0.4953, 0.6117, 0.336], ["F", "4e", 0.0158, 0.5017, 0.8919], ["F", "4e", 0.0212, 0.6812, 0.7089], ["F", "4e", 0.0411, 0.6705, 0.5331], ["F", "4e", 0.3035, 0.1735, 0.2429], ["F", "4e", 0.3063, 0.5193, 0.4139], ["F", "4e", 0.3001, 0.5359, 0.2344], ["F", "4e", 0.3097, 0.1839, 0.0664], ["F", "4e", 0.3434, 0.5678, 0.0429], ["F", "4e", 0.362, 0.6542, 0.8409], ["F", "4e", 0.4061, 0.6482, 0.6529]], "relaxed_in": "r²SCAN", "before_relaxation": {"source": "a guess, made by putting other elements into another crystal's structure, and relaxing or resizing it with learned potentials", "space_group": "P2_1/c", "cell": {"a": 7.115, "b": 7.289, "c": 14.721, "beta": 95.64}, "sites": [["Sr", "4e", 0.0013, 0.1589, 0.1377], ["Sr", "4e", 0.3194, 0.1621, 0.4129], ["Rh", "4e", 0.1877, 0.6867, 0.1295], ["Rh", "4e", 0.4951, 0.6108, 0.3367], ["F", "4e", 0.0126, 0.5005, 0.89], ["F", "4e", 0.0275, 0.6776, 0.7094], ["F", "4e", 0.0435, 0.672, 0.5335], ["F", "4e", 0.3011, 0.1735, 0.2412], ["F", "4e", 0.3018, 0.5192, 0.4127], ["F", "4e", 0.3047, 0.5364, 0.2335], ["F", "4e", 0.3129, 0.1823, 0.0651], ["F", "4e", 0.3438, 0.5667, 0.0418], ["F", "4e", 0.3622, 0.6552, 0.8408], ["F", "4e", 0.4121, 0.6504, 0.6511]]}}, "values": {"formation_energy_eV_per_atom": -2.865, "energy_above_hull_meV_per_atom": 1, "cohesive_energy_eV_per_atom": 4.53, "band_gap_eV": 1.95, "gap_is_direct": true, "least_direct_gap_eV": 1.95, "density_g_per_cm3": 5.01, "volume_Å3_per_atom": 13.52, "magnetic_order": "none", "dimensions_of_bonding": 3, "is_polar": false, "nearest_neighbours_Å": {"Rh–F": 1.95, "Sr–F": 2.45}, "neighbours": {"Sr1": "10 F at 2.45 to 3.11 Å [2 more F at 3.65 to 3.67 Å]", "Sr2": "10 F (8 at 2.48 to 2.64 and 2 at 3.02 to 3.10 Å)", "Rh1 and Rh2": "6 F at 1.95 to 2.02 Å [RhF₆ octahedron, angles 82 to 102°]", "F1, F4, F5, F7 and F8": "1 Rh at 1.96 to 1.98 Å and 2 Sr at 2.45 to 2.59 Å", "F2": "1 Rh at 1.98 Å and 3 Sr (1 at 2.55, 1 at 2.69 and 1 at 3.10 Å)", "F3": "1 Rh at 1.96 Å and 3 Sr (1 at 2.50, 1 at 2.88 and 1 at 3.02 Å)", "F6": "2 Rh at 2.00 and 2.01 Å (129° apart) and 1 Sr at 3.11 Å", "F9": "1 Rh at 1.95 Å and 2 Sr at 2.58 and 2.95 Å", "F10": "2 Rh at 1.99 and 2.02 Å (148° apart) and 1 Sr at 2.64 Å"}, "shortest_distances_of_other_pairs_Å": {"Sr–Rh": 3.59, "Rh–Rh": 3.61}, "lowest_mixture_of_other_formulas": [{"formula": "Sr2RhF7", "space_group": "P2_1/c", "share_of_atoms": 0.714, "formation_energy_eV_per_atom": -3.289, "structure_is_from": "the Materials Project"}, {"formula": "RhF3", "space_group": "R-3c", "share_of_atoms": 0.286, "formation_energy_eV_per_atom": -1.811, "structure_is_from": "the Materials Project"}], "energy_above_that_mixture_meV_per_atom": 1}, "notes_on_the_results": {"notes": ["Through its 10 F, Sr1 shares faces with 1 Sr and 1 Rh, edges with 4 Sr and 3 Rh, and corners with 2 Sr and 2 Rh. Through its 10 F, Sr2 shares faces with 1 Sr and 1 Rh, edges with 4 Sr and 2 Rh, and corners with 4 Rh. Through its 6 F, Rh1 shares a face with 1 Sr, edges with 3 Sr, and corners with 3 Sr and 2 Rh (Rh–F–Rh 129 to 148°). Through its 6 F, Rh2 shares a face with 1 Sr, edges with 2 Sr, and corners with 3 Sr and 2 Rh (Rh–F–Rh 129 to 148°).", "The relaxed crystal is itself among the listed phases, one built by analogy with a form of SrFeF₅.", "No moments survive from a start with parallel spins.", "The band gap is direct, at Γ. The valence bands are as high at the zone-boundary point k = (0.5, 0, 0), to within 0.01 eV. Here k is in the reciprocal axes of the conventional cell."]}, "run_times": {"relaxation_and_ground_state": ["The learned potential PET-MAD, first guess at the structure, which DFT may not use (56 atoms): 17 s on 4 vCPUs (Intel Xeon).", "r²SCAN single point, 2 runs (56 atoms): 24 s (18 k-points, spin-polarised) and 27 s (60 k-points) on 16 vCPUs (AMD EPYC).", "r²SCAN relaxation (56 atoms, 18 k-points, 5 steps): 17 s on 16 vCPUs (AMD EPYC).", "r²SCAN single point with band energies, 2 runs (56 atoms, 18 k-points): 22 s (bands at 16 k-points) and 64 s (bands at 60 k-points) on 16 vCPUs (AMD EPYC).", "Together these used 42 vCPU-minutes."]}}